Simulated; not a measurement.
{"material": "amorphous Si₆₃Mg₃₇ oxide", "family": "silicate glasses and oxynitrides", "design": {"base": "Si", "second": "Mg", "second_percent": 37, "third": null, "third_percent": 0, "fourth": null, "fourth_percent": 0, "nitrogen": 0}, "nominal_atomic_percent": {"Mg": 14.07, "O": 61.98, "Si": 23.95}, "method": "The learned potential PET-MAD-S 1.6 cooled 6 melts of about 100 atoms (starting temperature 3800 to 4200 K) at 84 to 92 K/ps, with its pressure corrected to DFT's, to 45% of their starting temperature, and then to 300 K in a few ps. r²SCAN+rVV10 then relaxed each glass's atoms and volume at 0 K. Springs kept the hot anions from pairing. So fast a quench leaves more disorder than a real glass has, and the composition may really crystallise or unmix. VASP then calculated the cells in r²SCAN+rVV10 at one k-point, without spin. A cell counts as relaxed if no force is over 0.15 eV/Å. A learned potential proposes how the ions follow a strain or a field, and directions in which it slides are pinned. That can leave one cell's modulus a fifth too high. The moduli are Voigt's averages, an upper bound. Neighbours are counted within 1.32 times the cation's usual distance to its three nearest anions, and their means are over the cations. The mean bond length averages each kind of bond's median. The formation energy is from the elements' crystals and molecules, whose runs had their own cutoff and k-meshes, with no correction. The electrons' responses are plain r²SCAN's. The spectrum is of independent electrons on a finer mesh, with the empty bands raised by HSE06's shift. Tauc's line is fitted where α is 30,000 to 200,000 per cm, and no gap is given where it ends well below the cells' lowest transitions. The index is at 633 nm, from ε∞ in a finite field, with that spectrum's dispersion.", "check_against_measurements": {"summary": "Against measurements on dense films and bulk glasses of oxides and oxynitrides, this method's mean error, and its root-mean-square error in a change, were: density 1% low and 5% (45 cases); Young's modulus 18% low and 21% (29 cases); index 1% high and 3% (34 cases); dielectric constant κ 3% low and 37% (76 cases); Tauc gap 13% low and 23% (31 cases, and 1 with no value). Over amorphous materials of all sorts, they were 1% high and 2% for 50 bond lengths, and 1% high and 13% for 53 coordination numbers. No formation energy or thermal conductivity was compared.", "properties": {"density": {"bar": "met", "least_change_taken_as_resolved": "12%"}, "Young's modulus": {"bar": "missed, with an error in a change of 21% (23% among films), against a bar of 11% and 64% for predicting no change", "least_change_taken_as_resolved": "26%"}, "refractive index": {"bar": "missed, with an error in a change of 4.1% among films, against a bar of 3.5% and 19% for predicting no change", "least_change_taken_as_resolved": "7%"}, "dielectric constant κ": {"bar": "missed, with an error in a change of 37% (45% among films), against a bar of 15% and 90% for predicting no change", "least_change_taken_as_resolved": "45%"}, "Tauc gap": {"bar": "missed, with an error in a change of 23%, against a bar of 9% and 39% for predicting no change", "least_change_taken_as_resolved": "26%"}, "mean bond length": {"bar": "missed, with an error in a change of 2.7% among films, against a bar of 2% and 22% for predicting no change", "least_change_taken_as_resolved": "4%"}, "mean coordination number": {"bar": "missed, with an error in a change of 13% (15% among films), against a bar of 10% and 69% for predicting no change", "least_change_taken_as_resolved": "17%"}}}, "density_g_per_cm3": {"mean": 2.602, "standard_error": 0.042, "cells": 6}, "youngs_modulus_gpa": {"mean": 85.153, "standard_error": 2.683, "cells": 5}, "refractive_index": {"mean": 1.555, "standard_error": 0.012, "cells": 4}, "static_dielectric_constant": {"mean": 5.923, "standard_error": 0.212, "cells": 4}, "tauc_gap_ev": {"mean": 6.146, "standard_error": 0.058, "cells": 4}, "mean_coordination": {"mean": 4.241, "standard_error": 0.037, "cells": 6}, "mean_bond_length_angstrom": {"mean": 1.787, "standard_error": 0.004, "cells": 6}, "formation_energy_ev_per_atom": {"mean": -2.969, "standard_error": 0.005, "cells": 6}, "reuss_lower_bound_on_youngs_modulus_gpa": 80.551, "neighbours": {"Mg": {"O": {"number": 4.631, "median_distance_angstrom": 2.026}}, "O": {"Mg": {"number": 1.046, "median_distance_angstrom": 2.026}, "Si": {"number": 1.554, "median_distance_angstrom": 1.627}}, "Si": {"O": {"number": 4.014, "median_distance_angstrom": 1.627}}}, "spectrum": {"note": "Near and below the gap it includes the defect states that so fast a quench leaves.", "photon_energy_ev": [5.1, 5.6, 6.1, 6.6, 7.1, 7.6, 8.1, 8.6, 9.1], "epsilon_2": [0.0, 0.003, 0.018, 0.049, 0.13, 0.258, 0.418, 0.596, 0.778]}, "notes_on_the_results": {"remarks": ["Cell 4 gave no elastic constants. They came out unstable, which this method's noise can cause.", "HSE06's highest filled and lowest empty levels at Γ, which may be a defect's, lie 5.66, 5.16, 5.97, 5.76 eV apart in the cells. It puts the six levels on each side of the gap 1.16 eV further apart, on average, than r²SCAN does.", "Tauc's line is fitted to the cells' mean r²SCAN spectrum of independent electrons, raised by that much, where α is 30,000 to 200,000 cm⁻¹. α first reaches 10,000 cm⁻¹ at 6.65 eV and 100,000 cm⁻¹ at 8.20 eV.", "The cells' own indices are 1.549, 1.523, 1.571, 1.576, and those cells' mean density is 2.614 g/cm³."]}, "run_times": ["melt and quench on the learned potential PET-MAD-S 1.6 (with VASP's single points, to correct its pressure), 6 runs (100 atoms): 4,714 to 4,876 s each on 4 vCPUs (AMD EPYC).", "r²SCAN+rVV10 relaxation in VASP, 6 runs (100 atoms): 342 to 1,594 s each on 16 vCPUs (AMD EPYC).", "r²SCAN response to a field in VASP, 4 runs (100 atoms): 866 to 1,294 s each on 16 vCPUs (AMD EPYC).", "r²SCAN response to a field in VASP (again, by damped steps, as the Born charges had missed their sum rule), 2 runs (100 atoms): 1,289 to 2,583 s each on 16 vCPUs (AMD EPYC).", "r²SCAN+rVV10 force constants in VASP, 4 runs (100 atoms): 325 to 578 s each on 16 vCPUs (AMD EPYC, Intel Xeon).", "r²SCAN+rVV10 elastic constants in VASP, 5 runs (100 atoms): 575 to 1,010 s each on 16 vCPUs (AMD EPYC).", "HSE06 levels in VASP, 4 runs (100 atoms): 136 to 214 s each on 16 vCPUs (AMD EPYC).", "r²SCAN optical spectrum in VASP, 4 runs (100 atoms): 368 to 657 s each on 16 vCPUs (AMD EPYC, Intel Xeon).", "r²SCAN+rVV10 elastic constants in VASP, with no result: 837 s on 16 vCPUs (AMD EPYC)."]}